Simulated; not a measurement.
{"formula": "VRhPt2", "space_group": "Ama2", "property": "electric field gradients and quadrupole couplings", "method": {"name": "r²SCAN", "program": "dft", "known_error": "These runs use the DFT code's usual PAW data, as the ground state did."}, "notes": ["The gradients are for atoms at rest. Vzz is the tensor's principal value of largest size. A coupling is the size of eQVzz/h, for the isotope's tabulated quadrupole moment Q (Stone, IAEA, INDC(NDS)-0833, 2021). A site's number counts its element's sites in the structure's order.", "Spin–orbit coupling is left out, which can move the gradients at and beside Pt. In our tests it moved some heavy elements' by next to nothing, and Bi's in Bi₂Se₃ by over half.", "The gradients are those of the magnetic state, whose order, uneven filling of the orbitals or slight distortion can give a site a gradient or an asymmetry that the structure's symmetry forbids. Where it makes a site's atoms differ, the largest is given. An NQR line leaves out the hyperfine field of that order, which would split it.", "The remaining notes are on the crystal's structure and ground state.", "r²SCAN can give a metal moments that are too large, or that the real one lacks, and can choose the wrong order."], "caution": "Some of these results are doubtful; see the notes after them.", "structure": {"cell": {"a": 4.396, "b": 9.459, "c": 5.497}, "sites": [["V", "4b", 0.25, 0.1636, 0], ["Rh", "4b", 0.25, 0.418, 0.2559], ["Pt", "4b", 0.25, 0.1679, 0.5073], ["Pt", "4b", 0.25, 0.414, 0.749]], "relaxed_in": "r²SCAN", "starting_structure": "a calculated one from the Open Quantum Materials Database"}, "values": {"sites": {"V": {"Vzz_1e21_V_per_m2": -1.37, "asymmetry": 0.23, "isotope": "51V", "quadrupole_coupling_size_MHz": 1.72, "highest_NQR_line_MHz": 0.367}, "Rh": {"Vzz_1e21_V_per_m2": 2.89, "asymmetry": 0.27}, "Pt1": {"Vzz_1e21_V_per_m2": 5.89, "asymmetry": 0.24, "Vzz_axis": "towards a neighbouring V"}, "Pt2": {"Vzz_1e21_V_per_m2": 6.08, "asymmetry": 0.21, "Vzz_axis": "towards a neighbouring V"}}}, "ground_state": {"method": "r²SCAN", "program": "dft", "energy_above_hull_meV_per_atom": 14, "magnetic_order": "ferrimagnetic"}, "notes_on_the_results": {"notes": ["By Löwdin's projections in the DFT code, Pt1's d orbitals hold 8.90 electrons, and dxy + dx²−y² − (dxz + dyz)/2 − dz² is −0.01, with z along the axis of Vzz; Pt2's d orbitals hold 8.91 electrons, and dxy + dx²−y² − (dxz + dyz)/2 − dz² is 0.00, with z along the axis of Vzz. These counts move charge from anions to cations, so they compare only between sites with like neighbours, and to about 0.03 electron. A positive imbalance makes Vzz more positive, but uneven p orbitals, which aren't counted, often outweigh it.", "The gradient at Pt1 and Pt2 is what is left of large parts that cancel.", "At V and Rh, a coarser mesh of k-points may change the gradient by up to a quarter, or by 0.04 × 10²¹ V/m² where it is small.", "We haven't compared a gradient at Pt1 and Pt2 with measurement, so the known error doesn't cover it."]}, "run_times": {"this_property": ["r²SCAN single point with electric field gradients (8 atoms, 3,744 k-points, spin-polarised): 3.4 min on 16 vCPUs (Intel Xeon).", "r²SCAN single point with electric field gradients on a coarser k-mesh as a check (8 atoms, 1,728 k-points, spin-polarised): 52 s on 16 vCPUs (Intel Xeon).", "r²SCAN single point (8 atoms, 768 k-points, spin-polarised): 67 s on 16 vCPUs (AMD EPYC).", "Together these used 87 vCPU-minutes."]}}